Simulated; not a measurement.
{"step": "MoO2(acac)2* → MoO(acac)2* + O*", "covered_by": "Al*, 25 in the cell, or 14.3 a nm²", "abbreviations": {"acac": "acetylacetonate, C5H7O2"}, "face": "Mo(110)", "about": "Part of a network of reactions for the thermal atomic layer deposition of Mo on itself. The slab was cut from the crystal at rev-vdW-DF2's lattice (a = 3.149 Å), and is 6.7 Å thick, with its lowest 50% of atoms held. In rev-vdW-DF2's tests of this slab with Cl, CO and an adatom, a finer k-mesh than the energies' moved an energy of adsorption by up to 0.03 eV (1.5%), a wider cell (where the site was the same) by 0.02 eV (0.8%), and more held layers by 0.02 eV (0.9%), where the percentages are of those energies' mean size. ", "method": "Plane-wave PAW DFT in our DFT code. rev-vdW-DF2 made the structures and vibrations, from starts that learned potentials proposed, and r²SCAN+rVV10, optB88-vdW and RPBE are single points on those structures. optB88-vdW is close kin to rev-vdW-DF2, so their agreement shows little. RPBE has no dispersion, so it binds large fragments too weakly, to the slab and to each other. A star marks what is adsorbed. Energies are electronic, with no zero-point energy unless they say so. PET-MAD ran with D3 dispersion. The slab is Mo100, with its lowest 50 atoms held, in a cell of 1.75 nm² by 30 Å, with a dipole correction. Its k-mesh is 2×2 shifted for structures and 3×3 for energies, which are extrapolated from a Gaussian smearing of 0.2 eV. Each energy had a search for lower electronic states. rev-vdW-DF2's also tested for a magnet, and the other methods have spin only where it found one. In a bond or a structure the slab's atoms are marked (s) and the layer's (l), and z is from the slab's highest atom under the layer alone. Atoms count as bonded within 1.22 times the sum of their covalent radii plus 0.1 Å, and hollows of different stacking aren't told apart. Wavenumbers are with the slab held still, so by the reduced mass the stretch of a bond to one of its atoms is too low, by up to about half where that atom is much the lighter. The layer is held still too, so the stretch of a heavy atom's bond to one of its light atoms can be several times too low. The layer serves as the surface. Its atoms stay near their places in the lowest arrangement found in which all touch the slab, and none of the slab's moves by over about 1.8 Å. Each energy is taken against that layer alone. Whatever the equation names is added to the whole layer. Whether such a layer would form, or last at a process's temperature, isn't tested here. Each reactant and product is at its lowest found, in a cell of its own with the whole layer.", "the_layer_alone_in_rev-vdW-DF2": {"copies_by_their_bonds": {"Al to 3 Mo": 25}, "contacts_of_bonding_length_between_copies": {"Al–Al": 75}}, "search": "The learned potential PET-MAD began 18 scans and 40 guesses with the bonds half made, and refined the lowest. DFT tried 2 of its lowest paths, and a lower one may exist. Moves between sites are taken to be faster than the step.", "known_errors": ["Against 15 barriers of small molecules on Ru, Rh, Ir and NiAl, derived from measurements (three are those of functionals that match molecular beams, one of them RPBE), the mean absolute error was 0.41 eV (46% of the mean size) in rev-vdW-DF2, 0.50 (55%) in r²SCAN+rVV10, 0.35 (39%) in optB88-vdW and 0.16 (18%) in RPBE. On average rev-vdW-DF2 put the 7 from the gas 0.56 eV (77%) too low, the 5 splittings on the surface 0.29 eV (31%) too low and the 3 recombinations 0.28 eV (22%) too high. In rev-vdW-DF2, 29 differences between them of over 0.2 eV (0.87 on average) were 58% off, and 86% had the right sign. So rev-vdW-DF2 missed our pass mark (0.2 eV and 25%, with differences under 50% off and 85% right in sign). RPBE met it. Trends between faces are barely tested. No measured case had a halogen, a precursor or a large ligand, or was on Mo or a silicide.", "In all 26 whole reactions that were checked against tabulated enthalpies (of metal halides, carbonyls and RuO₄), all four methods put the way from the gaseous precursor to the film too far uphill, by a mean 1.6 to 1.9 eV a molecule (47% to 57% of the mean size). Their spread doesn't show this error, and how it's shared among the steps is unknown.", "That check is of clean faces. Among spectators only two values were checked, water's binding among O on Ru and CO's barrier to burning among O on Rh (with 0.44 of a layer, against the measured 0.5), and the mean absolute error was 0.18 eV (20% of the mean size) in rev-vdW-DF2, 0.33 (37%) in r²SCAN+rVV10, 0.18 (21%) in optB88-vdW and 0.27 (30%) in RPBE. These are too few for a pass.", "A lower arrangement may exist. A fragment that is no step's reactant has seldom had such a start.", "Of 161 random states and tops on covered faces, a search twice as long from another seed found one lower by over 0.1 eV for 29 (18%), by 1.12 eV at most, and only a higher one for 25. It found one for 1 of the 2 that had none.", "In 14 random cases with no spin in the narrower cells, VASP's r²SCAN+rVV10 gave the saddles' heights over their two ends within 0.008 eV of this program's on average (1.0% of their mean size), and 0.04 eV at worst."], "outcome": "On the lowest proposed path DFT found no saddle, and its start relaxed straight to the products. The top is no stationary point: DFT relaxed it with its reacting coordinates held where PET-MAD's path was highest, and with springs on any other bond within the adsorbate that was about to part.", "top_above_the_reactants_eV": {"covered": {"r²SCAN+rVV10": -0.04, "optB88-vdW": 0.14, "RPBE": -0.14}}, "top_above_the_free_molecule_eV": {"covered": {"rev-vdW-DF2": -4.97, "r²SCAN+rVV10": -6.04, "optB88-vdW": -5.26, "RPBE": -2.33, "range": "3.71 eV, 80% of their mean size (1.07 eV without RPBE)", "signs": "agree"}, "clean": {"rev-vdW-DF2": -5.81, "r²SCAN+rVV10": -6.43, "optB88-vdW": -5.75, "RPBE": -2.28}}, "rates": {"about": "By transition-state theory, at kT/h over the highest in free energy of the top and the two sides, with no tunnelling, diffusion or count of equivalent paths. Where two fragments meet, a constant is per site, and is to be multiplied by both coverages. The adsorbate's atoms vibrate harmonically on a rigid slab, with imaginary modes and those under 50 cm⁻¹ raised to that, which understates the entropy of what is loosely bound. They leave out the layer's own vibrations and the entropy of its arrangements. The products apart have no energy here, so no rise to them is counted.", "°C": [200, 300, 400], "forward": {"rev-vdW-DF2_zero_point_change_to_the_top_eV": -0.01, "rev-vdW-DF2_prefactor_over_the_top_at_300_°C_per_s": "7.9e+12", "log10_rate_constant_per_s": {"rev-vdW-DF2": [11.7, 12.0, 12.1], "r²SCAN+rVV10": [13.0, 13.1, 13.1], "optB88-vdW": [11.5, 11.8, 12.0], "RPBE": [13.0, 13.1, 13.1], "range": [1.5, 1.3, 1.1], "range_without_RPBE": [1.5, 1.3, 1.1]}}, "from_the_gas": {"about": "Of an ideal gas that is trapped at every collision, and then either leaves or takes this step, on 15 sites a nm².", "collisions_per_site_and_s_at_10_Pa": [4500.0, 4100.0, 3700.0], "log10_chance_per_collision": {"rev-vdW-DF2": [0.0, 0.0, 0.0], "r²SCAN+rVV10": [0.0, 0.0, 0.0], "optB88-vdW": [0.0, 0.0, 0.0], "RPBE": [0.0, 0.0, 0.0], "range": [0.0, 0.0, 0.0], "range_without_RPBE": [0.0, 0.0, 0.0]}}}, "in_rev-vdW-DF2": {"apart": {"MoO2(acac)2*": "Mo to 2 Al; C to 1 Al (×2); O to 2 Al (×3); O to 1 Al"}, "along_the_path": {"top": {"eV_against_the_top_on_the_structures_mesh": 0.0, "parting_Mo1–O30_Å": 2.81, "bonded": "Mo to 2 Al; C to 1 Al (×2); O to 1 Al (×2); O to 2 Al (×2)"}, "after": {"eV_against_the_top_on_the_structures_mesh": -0.7, "parting_Mo1–O30_Å": 3.95, "bonded": "C to 1 Al (×2); O to 1 Al (×2); O to 3 Al; O to 2 Al"}}, "at_the_top": {"bonds_to_the_slab_Å": {"Mo1–Al(l)": [3.0, 3.1], "C6–Al(l)": [2.1], "O7–Al(l)": [1.81], "C8–Al(l)": [2.09], "O15–Al(l)": [1.82], "O30–Al(l)": [1.79, 1.79], "O31–Al(l)": [1.83, 1.83]}, "own_bonds_Å": {"C2–C6": 1.52, "Mo1–O7": 2.1, "C6–O7": 1.49, "C6–C8": 1.53, "Mo1–C10": 2.16, "C8–C10": 1.53, "C10–C11": 1.51, "Mo1–O15": 2.08, "C10–O15": 1.44, "C16–C20": 1.5, "Mo1–O21": 2.05, "C20–O21": 1.28, "C20–C22": 1.41, "C22–C24": 1.39, "C24–C25": 1.5, "Mo1–O29": 2.02, "C24–O29": 1.3, "Mo1–O31": 2.07}, "bader_charge_e": -4.88, "bader_charges_e": {"Mo1": 1.92, "C2": 0.02, "C6": -0.19, "O7": -1.27, "C8": -0.55, "C10": 0.23, "C11": 0.03, "O15": -1.27, "C16": 0.02, "C20": 0.74, "O21": -1.12, "C22": -0.04, "C24": 0.7, "C25": 0.02, "O29": -1.13, "O30": -1.66, "O31": -1.55}, "work_function_eV": {"the_layer_alone": 4.58, "with_it": 3.5}, "moment_of_the_cell_μB": 1.78, "wavenumbers_cm-1": "61i 40 54 60 72 87 88 105 128 133 137 156 173 175 201 211 228 239 246 256 272 290 294 315 324 385 409 429 450 458 481 488 499 527 529 543 564 567 578 624 642 647 675 721 782 801 864 921 930 936 948 995 1001 1007 1014 1016 1019 1065 1092 1119 1127 1172 1256 1265 1340 1345 1348 1350 1355 1412 1415 1417 1421 1423 1427 1429 1435 1482 1523 2899 2907 2942 2950 2952 2975 2980 2996 3001 3006 3021 3051 3053 3113", "structure_Å": "Mo1 0.00 0.00 4.71; C2 3.62 -0.90 5.23; H3 4.66 -0.56 5.38; H4 3.03 -0.64 6.13; H5 3.63 -2.00 5.12; C6 3.05 -0.22 3.99; O7 1.69 -0.77 3.74; C8 2.84 1.28 4.18; H9 3.63 1.69 4.83; C10 1.47 1.58 4.80; C11 1.46 2.61 5.91; H12 0.43 2.84 6.22; H13 1.94 3.54 5.57; H14 2.02 2.23 6.78; O15 0.43 1.85 3.85; C16 -2.64 1.10 8.02; H17 -2.43 2.17 7.95; H18 -3.61 0.93 7.52; H19 -2.73 0.81 9.08; C20 -1.57 0.32 7.31; O21 -1.35 0.67 6.10; C22 -0.90 -0.74 7.95; H23 -1.18 -0.97 8.98; C24 0.07 -1.53 7.34; C25 0.70 -2.69 8.05; H26 0.45 -3.62 7.52; H27 0.38 -2.76 9.10; H28 1.80 -2.59 8.00; O29 0.49 -1.36 6.12; O30 -0.95 -2.35 3.50; O31 -1.63 0.31 3.48; Al(l) -1.44 -1.10 2.32; Al(l) 1.29 -0.67 1.97; Al(l) 4.08 -0.71 2.22; Al(l) 3.27 1.99 2.26; Al(l) 0.50 2.03 2.04; Al(l) -0.34 -3.59 2.37; Al(l) -2.24 1.57 2.30"}}, "notes": ["The two faces' tops are bound in unlike ways, so their difference includes a change of path.", "Where a top lies below the reactants or the products, the barrier is only the rise to the higher of those."], "doubts": ["Some of these results are doubtful; see the notes after them."], "notes_on_the_results": {"doubts": ["In rev-vdW-DF2 1 of 4 starts of MoO2(acac)2* on the clean face didn't stay as they were. The lowest of those became MoO(acac)2* + O*, 0.04 eV below the given state, which may be short-lived.", "Another path has a saddle in rev-vdW-DF2, at +0.16 eV from this top."]}, "run_times": ["a search for a fragment's layers with the learned potential PET-MAD (129 atoms): 884 s on 16 vCPUs (AMD EPYC).", "anneals by molecular dynamics, and relaxations with a learned potential, and not DFT (125 atoms): 42 s on one shared H100.", "relaxations with a learned potential, and not DFT (125 atoms): 1 s on one shared H100.", "rev-vdW-DF2 relaxation of a slab in our DFT code (125 atoms): 83 s on 16 vCPUs (AMD EPYC).", "rev-vdW-DF2 single point on a slab in our DFT code, with a search for lower electronic states, 2 runs (125 atoms): 73 to 883 s each on 16 vCPUs (AMD EPYC, Intel Xeon).", "a search for a fragment's poses with the learned potential PET-MAD (156 atoms): 4,130 s on 16 vCPUs (Intel Xeon).", "a search for a step's saddles with the learned potential PET-MAD (156 atoms): 2,898 s on 16 vCPUs (AMD EPYC).", "a run of our DFT code that needed more memory, 2 runs (125 to 156 atoms): 418 to 9,524 s each on 16 vCPUs (Intel Xeon).", "rev-vdW-DF2 search for a saddle and its ends in our DFT code, with the learned potential PET-MAD choosing the steps (156 atoms): 5,094 s on 32 vCPUs (Intel Xeon).", "rev-vdW-DF2 single point on a slab in our DFT code, with a search for lower electronic states, 2 runs (125 to 156 atoms): 349 to 373 s each on 32 vCPUs (AMD EPYC).", "r²SCAN+rVV10 single point on a slab in our DFT code, with a search for lower electronic states (125 atoms): 410 s on 16 vCPUs (AMD EPYC).", "optB88-vdW single point on a slab in our DFT code, with a search for lower electronic states (125 atoms): 104 s on 16 vCPUs (AMD EPYC).", "RPBE single point on a slab in our DFT code, with a search for lower electronic states (125 atoms): 164 s on 16 vCPUs (Intel Xeon).", "r²SCAN+rVV10 single point on a slab in our DFT code, with a search for lower electronic states (156 atoms): 518 s on 32 vCPUs (Intel Xeon).", "optB88-vdW single point on a slab in our DFT code, with a search for lower electronic states (156 atoms): 667 s on 32 vCPUs (Intel Xeon).", "RPBE single point on a slab in our DFT code, with a search for lower electronic states (156 atoms): 238 s on 32 vCPUs (AMD EPYC).", "rev-vdW-DF2 force constants of an adsorbate by finite differences in our DFT code, 6 runs (156 atoms): 2,742 to 6,363 s each on 16 vCPUs (AMD EPYC, Intel Xeon)."]}